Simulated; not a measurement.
{"formula": "SnS2", "space_group": "P-3m1", "property": "core-level shift in X-ray photoemission", "of": {"line": "Sn 3d", "reference": "white tin, in space group 141"}, "method": {"name": "r²SCAN without spin–orbit coupling, with a core electron taken out of one atom in a supercell of 54 atoms, and the valence electrons relaxed (ΔSCF). Our own script subtracts the reference crystal's result", "program": "VASP 6.6.1, with our DFT code and pydefect 0.10.1 for a charged supercell's images", "known_error": "In our tests on 31 lines of mostly covalent crystals with a gap and no oxygen or halogen, it missed the measured shifts by 0.3 eV on average, usually too high, and by about 0.9 in diamond, AlN and ZnS, while in ionic oxides most shifts were about 1 eV too high."}, "notes": ["The hole leaves the supercell charged. The screening part includes a correction of +0.28 eV for its periodic images, with the electrons' permittivity of 5.2 to 7.5 that our DFT code gives in r²SCAN.", "Counted from the valence band's top, as the known error's measurements of such crystals are too, a shift tells as much of that top as of the atom's charge. Counted from the Fermi level, as most spectra are, the line would lie higher by up to that top's real distance from the conduction band. The top is r²SCAN's, whose error differs between kinds of state, so a small shift between two crystals with unlike tops may be the functional's.", "A positive shift is a higher binding energy than the reference's. The initial-state part is from the level's depth in the ground state, and the screening part is positive where the hole is screened less well than in the reference. Satellites, vibrations and surfaces are left out.", "The level's depth is from the crystal's own cell, and the screening part from two runs of the supercell with the same settings, with the hole and without. There the hole's atom is a species of its own, and the others may have softer PAW files.", "The reference was calculated at its measured structure.", "The remaining notes are on the crystal's structure and ground state.", "The gap in r²SCAN+rVV10 is typically 20 to 30% too narrow, by our tests."], "values": {"binding_energy_from_the_valence_band_top_eV": 485.14, "binding_energy_shift_eV": 0.24, "initial_state_part_eV": -0.73, "screening_part_eV": 0.97, "counted_from": "the valence band's top", "reference_counted_from": "the Fermi level"}, "structure": {"cell": {"a": 3.661, "c": 5.965}, "sites": [["Sn", "1a", 0, 0, 0], ["S", "2d", "1/3", "2/3", 0.2455]], "relaxed_in": "r²SCAN+rVV10", "starting_structure": "a measured one from the Crystallography Open Database"}, "ground_state": {"method": "r²SCAN+rVV10", "program": "our DFT code", "energy_above_hull_meV_per_atom": 0, "magnetic_order": "none"}, "run_times": {"this_property": ["Our DFT code, r²SCAN DFPT permittivity and Born charges with their ground state (3 atoms, 288 k-points, 288-point k-mesh for the field's response in a reduced basis): 85 s on 4 vCPUs (Intel Xeon).", "pydefect, image-charge correction: 1 s on 4 vCPUs (AMD EPYC).", "Its runs, timed or not, include those on its reference."]}}